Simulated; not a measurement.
{"formula": "Zn2TeF8", "space_group": "C2/m", "property": "orbital make-up of the electronic states", "method": {"name": "r²SCAN, with Löwdin's projections of the states", "program": "our DFT code", "known_error": "In our tests on 61 crystals, our DFT code and VASP agreed within 0.05 eV on a centre and 1 point on a share nine times in ten, but another choice of orbitals often changes a share by 10 to 60% of itself, and typically moves a centre by 0.1 eV, or by 0.3 for an early metal's d and 0.7 for a metal's p."}, "notes": ["Our DFT code projects the states on free atoms' orbitals, made orthogonal by Löwdin's method, and our own script averages over energy, so counts and shares are approximate.", "A shell's centre is the mean energy of the middle 80% of its filled states, over all its element's atoms, and its marks are the means around their 10% and 90% points. Its count includes its share of the bonds, so a formally empty shell has one too.", "What a shell has below the lowest energy that is counted, as in the 2s bands of N, O and F, is left out, so its count can be short.", "In our tests against measurement (in arXiv:1505.05245 and arXiv:2007.11150), r²SCAN put the d states of Zn and Cd 1.6 to 3.2 eV too high.", "Energies are from the valence-band top, and states are counted down to −12 eV, or −17 for Zn 3d and Te 5s. A shell may have gaps between its marks, so its centre is a mean and needn't be a level. Weight in a distant band can pull a mark far out, and the centre too.", "The shares of the highest filled and the lowest empty state are means over any states that are degenerate with them. Those within 0.3 eV can differ, since a flatter band nearby can outweigh that state.", "The rest of the states lies in shells that aren't named, such as most elements' outer s, or in no orbital, as between the atoms. Most metals' empty p shells aren't projected on, so their neighbours' counts and shares take in part of that weight.", "These states are calculated without spin–orbit coupling, which would split Te 5p.", "The remaining notes are on the crystal's structure and ground state.", "The gap of a halide in r²SCAN is typically 25 to 35% too narrow, by our tests."], "structure": {"cell": {"a": 9.653, "b": 7.119, "c": 4.197, "beta": 91.54}, "sites": [["Zn", "4i", 0.3835, 0, 0.7388], ["Te", "2a", 0, 0, 0], ["F", "4i", 0.1802, 0, 0.739], ["F", "4i", 0.4073, 0, 0.2459], ["F", "8j", 0.1016, 0.215, 0.2476]], "relaxed_in": "r²SCAN", "starting_structure": "a calculated one from the Alexandria database"}, "values": {"filled_shells": {"Zn 3d": {"electrons_per_atom": 10.0, "centre_eV": -4.27, "lower_mark_eV": -5.8, "upper_mark_eV": -2.4}, "Te 5s": {"electrons_per_atom": 1.8, "centre_eV": -8.28, "lower_mark_eV": -11.6, "upper_mark_eV": -0.4}, "Te 5p": {"electrons_per_atom": 1.3, "centre_eV": -6.51, "lower_mark_eV": -7.3, "upper_mark_eV": -3.8}, "F 2p": {"electrons_per_atom": 5.7, "centre_eV": -3.98, "lower_mark_eV": -6.5, "upper_mark_eV": -2.2}}, "shares_within_0.3_eV_of_the_valence_band_top_percent": {"F 2p": 63, "Te 5s": 25, "Zn 3d": 9, "the rest": 2}, "shares_within_0.3_eV_of_the_conduction_band_bottom_percent": {"Te 5p": 63, "F 2p": 21, "Zn 3d": 1, "the rest": 15}, "shares_of_the_highest_filled_state_percent": {"F 2p": 64, "Te 5s": 25, "Zn 3d": 10, "the rest": 1}, "shares_of_the_lowest_empty_state_percent": {"Te 5p": 61, "F 2p": 21, "Zn 3d": 1, "the rest": 17}}, "ground_state": {"method": "r²SCAN", "program": "our DFT code", "energy_above_hull_meV_per_atom": 130, "magnetic_order": "none"}, "run_times": {"this_property": ["Our DFT code, r²SCAN single point with density of states (11 atoms, 150 k-points, 1,300-point k-mesh for the density of states): 17 s on 16 vCPUs (AMD EPYC)."]}}